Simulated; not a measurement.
{"formula": "C15H17IO3", "space_group": "P-1", "property": "electric field gradients and quadrupole couplings", "method": {"name": "r²SCAN+rVV10", "program": "dft", "known_error": "In our tests on 74 crystals, 83 quadrupole couplings of various elements lay typically 10% from the measured ones, and within 25% four times in five, though small ones can be far off."}, "notes": ["The gradients are for atoms at rest. Vzz is the tensor's principal value of largest size. A coupling is the size of eQVzz/h, for the isotope's tabulated quadrupole moment Q (Stone, IAEA, INDC(NDS)-0833, 2021). A site's number counts its element's sites in the structure's order.", "Spin–orbit coupling is left out, which can move the gradients at and beside I. In our tests it moved some heavy elements' by next to nothing, and Bi's in Bi₂Se₃ by over half.", "Our tests had no ²H. Where water or a CH₃, NH₃ or NH₄ group turns, a measured coupling is an average, and can be far smaller.", "The remaining notes are on the crystal's structure and ground state.", "In a crystal of molecules, the gap in r²SCAN+rVV10 was typically 35 to 45% narrower than by G₀W₀ in our tests."], "structure": {"cell": {"a": 7.907, "b": 8.842, "c": 10.623, "alpha": 73.2, "beta": 86.65, "gamma": 69.78}, "sites": [["C", "2i", 0.0077, 0.453, 0.2308], ["C", "2i", 0.0161, 0.3457, 0.3559], ["C", "2i", 0.1141, 0.6167, 0.5527], ["C", "2i", 0.1353, 0.3945, 0.8052], ["C", "2i", 0.1728, 0.9716, 0.8279], ["C", "2i", 0.2189, 0.7009, 0.998], ["C", "2i", 0.234, 0.7033, 0.3453], ["C", "2i", 0.2542, 0.462, 0.5884], ["C", "2i", 0.2641, 0.3536, 0.7142], ["C", "2i", 0.3095, 0.7957, 0.8882], ["C", "2i", 0.3623, 0.7031, 0.7828], ["C", "2i", 0.3904, 0.1427, 0.1554], ["C", "2i", 0.405, 0.1638, 0.2819], ["C", "2i", 0.4738, 0.7722, 0.6762], ["C", "2i", 0.4782, 0.8061, 0.9441], ["H", "2i", 0.0501, 0.9612, 0.7946], ["H", "2i", 0.1103, 0.4182, 0.162], ["H", "2i", 0.0997, 0.6914, 0.9582], ["H", "2i", 0.1456, 0.3085, 0.903], ["H", "2i", 0.137, 0.0407, 0.9014], ["H", "2i", 0.1749, 0.7674, 0.0726], ["H", "2i", 0.2029, 0.8185, 0.2644], ["H", "2i", 0.234, 0.5989, 0.3098], ["H", "2i", 0.2248, 0.045, 0.744], ["H", "2i", 0.2429, 0.7053, 0.735], ["H", "2i", 0.3105, 0.5737, 0.0458], ["H", "2i", 0.3545, 0.4253, 0.519], ["H", "2i", 0.3643, 0.6755, 0.3925], ["H", "2i", 0.3755, 0.2348, 0.7411], ["H", "2i", 0.4419, 0.57, 0.8275], ["H", "2i", 0.4405, 0.8929, 1.0047], ["H", "2i", 0.4421, 0.3175, -0.0093], ["O", "2i", 0.0945, 0.7356, 0.4362], ["O", "2i", 0.2769, 0.0923, 0.1221], ["O", "2i", 0.4573, 0.7668, 0.5619], ["I", "2i", 0.2212, 0.1065, 0.4187]], "relaxed_in": "r²SCAN+rVV10", "starting_structure": "a measured one from the Crystallography Open Database"}, "values": {"sites": {"C1": {"Vzz_1e21_V_per_m2": 2.64, "asymmetry": 0.27}, "C2": {"Vzz_1e21_V_per_m2": 2.91, "asymmetry": 0.75}, "C3": {"Vzz_1e21_V_per_m2": -3.02, "asymmetry": 0.14}, "C4": {"Vzz_1e21_V_per_m2": 2.45, "asymmetry": 0.2}, "C5": {"Vzz_1e21_V_per_m2": 0.61, "asymmetry": 0.12}, "C6": {"Vzz_1e21_V_per_m2": 0.49, "asymmetry": 0.5}, "C7": {"Vzz_1e21_V_per_m2": 4.97, "asymmetry": 0.1}, "C8": {"Vzz_1e21_V_per_m2": 2.26, "asymmetry": 0.46}, "C9": {"Vzz_1e21_V_per_m2": 3.14, "asymmetry": 0.11}, "C10": {"Vzz_1e21_V_per_m2": -0.34, "asymmetry": 0.7}, "C11": {"Vzz_1e21_V_per_m2": -0.73, "asymmetry": 0.71}, "C12": {"Vzz_1e21_V_per_m2": 4.26, "asymmetry": 0.12}, "C13": {"Vzz_1e21_V_per_m2": 5.08, "asymmetry": 0.2}, "C14": {"Vzz_1e21_V_per_m2": 4.32, "asymmetry": 0.22}, "C15": {"Vzz_1e21_V_per_m2": -0.78, "asymmetry": 0.76}, "H1": {"Vzz_1e21_V_per_m2": 2.75, "asymmetry": 0.04, "isotope": "2H", "quadrupole_coupling_size_MHz": 0.19, "highest_NQR_line_MHz": 0.144}, "H2": {"Vzz_1e21_V_per_m2": 2.88, "asymmetry": 0.07, "isotope": "2H", "quadrupole_coupling_size_MHz": 0.199, "highest_NQR_line_MHz": 0.153}, "H3": {"Vzz_1e21_V_per_m2": 2.77, "asymmetry": 0.04, "isotope": "2H", "quadrupole_coupling_size_MHz": 0.191, "highest_NQR_line_MHz": 0.145}, "H4": {"Vzz_1e21_V_per_m2": 2.8, "asymmetry": 0.07, "isotope": "2H", "quadrupole_coupling_size_MHz": 0.193, "highest_NQR_line_MHz": 0.148}, "H5": {"Vzz_1e21_V_per_m2": 2.76, "asymmetry": 0.03, "isotope": "2H", "quadrupole_coupling_size_MHz": 0.191, "highest_NQR_line_MHz": 0.144}, "H6": {"Vzz_1e21_V_per_m2": 2.81, "asymmetry": 0.02, "isotope": "2H", "quadrupole_coupling_size_MHz": 0.194, "highest_NQR_line_MHz": 0.147}, "H7": {"Vzz_1e21_V_per_m2": 2.72, "asymmetry": 0.1, "isotope": "2H", "quadrupole_coupling_size_MHz": 0.188, "highest_NQR_line_MHz": 0.146}, "H8": {"Vzz_1e21_V_per_m2": 2.7, "asymmetry": 0.09, "isotope": "2H", "quadrupole_coupling_size_MHz": 0.187, "highest_NQR_line_MHz": 0.144}, "H9": {"Vzz_1e21_V_per_m2": 2.8, "asymmetry": 0.02, "isotope": "2H", "quadrupole_coupling_size_MHz": 0.194, "highest_NQR_line_MHz": 0.146}, "H10": {"Vzz_1e21_V_per_m2": 2.76, "asymmetry": 0.02, "isotope": "2H", "quadrupole_coupling_size_MHz": 0.19, "highest_NQR_line_MHz": 0.144}, "H11": {"Vzz_1e21_V_per_m2": 2.81, "asymmetry": 0.03, "isotope": "2H", "quadrupole_coupling_size_MHz": 0.194, "highest_NQR_line_MHz": 0.147}, "H12": {"Vzz_1e21_V_per_m2": 2.78, "asymmetry": 0.09, "isotope": "2H", "quadrupole_coupling_size_MHz": 0.192, "highest_NQR_line_MHz": 0.148}, "H13": {"Vzz_1e21_V_per_m2": 2.71, "asymmetry": 0.08, "isotope": "2H", "quadrupole_coupling_size_MHz": 0.187, "highest_NQR_line_MHz": 0.144}, "H14": {"Vzz_1e21_V_per_m2": 2.86, "asymmetry": 0.05, "isotope": "2H", "quadrupole_coupling_size_MHz": 0.198, "highest_NQR_line_MHz": 0.151}, "H15": {"Vzz_1e21_V_per_m2": 2.72, "asymmetry": 0.03, "isotope": "2H", "quadrupole_coupling_size_MHz": 0.188, "highest_NQR_line_MHz": 0.142}, "H16": {"Vzz_1e21_V_per_m2": 2.62, "asymmetry": 0.03, "isotope": "2H", "quadrupole_coupling_size_MHz": 0.181, "highest_NQR_line_MHz": 0.137}, "H17": {"Vzz_1e21_V_per_m2": 2.69, "asymmetry": 0.04, "isotope": "2H", "quadrupole_coupling_size_MHz": 0.186, "highest_NQR_line_MHz": 0.141}, "O1": {"Vzz_1e21_V_per_m2": 17.0, "asymmetry": 0.74, "isotope": "17O", "quadrupole_coupling_size_MHz": 10.5, "highest_NQR_line_MHz": 2.91}, "O2": {"Vzz_1e21_V_per_m2": -15.7, "asymmetry": 0.13, "isotope": "17O", "quadrupole_coupling_size_MHz": 9.7, "highest_NQR_line_MHz": 2.9}, "O3": {"Vzz_1e21_V_per_m2": -15.7, "asymmetry": 0.21, "isotope": "17O", "quadrupole_coupling_size_MHz": 9.74, "highest_NQR_line_MHz": 2.9}, "I": {"Vzz_1e21_V_per_m2": -107, "asymmetry": 0.49, "Vzz_axis": "at 90° to its shortest bond (to C)", "isotope": "127I", "quadrupole_coupling_size_MHz": 1785, "highest_NQR_line_MHz": 513}}}, "ground_state": {"method": "r²SCAN+rVV10", "program": "dft", "energy_above_hull_meV_per_atom": 227, "magnetic_order": "none"}, "notes_on_the_results": {"notes": ["By Löwdin's projections, I's p orbital along the axis of Vzz holds 1.94 electrons, and the two across it 1.19 each on average. These counts move charge from anions to cations, so they compare only between sites with like neighbours, and to about 0.03 electron. In our tests such counts followed large changes of a gradient, but not always those of about 10%."]}, "run_times": {"this_property": ["r²SCAN+rVV10 single point with electric field gradients (72 atoms, 75 k-points): 48 s on 16 vCPUs (Intel Xeon).", "r²SCAN+rVV10 single point (72 atoms, 75 k-points): 93 s on 16 vCPUs (Intel Xeon).", "Together these used 38 vCPU-minutes."]}}